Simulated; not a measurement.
{"material": "amorphous Sr₀.₆Si₀.₄O₁.₄ on GaN", "family": "amorphous insulators on GaN and silicon carbide", "design": {"channel": "GaN", "host": "Sr", "guest": "Si", "share": 0.4, "nitrogen": 0}, "what": "one cell of amorphous Sr₀.₆Si₀.₄O₁.₄", "formula": "Sr27O63Si18", "method": "Quenched from the melt with the learned potential PET-MAD, which also gave the vibrations, and relaxed with its cell in r²SCAN (our DFT code). The gap with vibrations is from one snapshot, so its difference from the gap at rest is noisy. A gap is at Γ. It passes over one filled level for every 20 anions, and up to as many empty ones that are spread over fewer than ten atoms. The optical permittivity is from r²SCAN in VASP.", "check_against_measurements": {"summary": "Barriers for holes were compared with 18 photoemission values from three groups, mostly of simple oxides on GaN. A change of insulator within one group's values was 0.63 eV off, against 1.03 eV for predicting no change, but among the metal oxides alone it was hardly better than predicting no change. Barriers for electrons failed the same check (1.6 eV off, no better than no change), and oxynitrides, the interface's own dipole and the other properties are unchecked.", "properties": {"barrier for holes": {"bar": "missed, with an error in a change of 0.63 eV, where 0.5 was allowed and predicting no change gives 1.03", "least_change_taken_as_resolved": "0.65 eV"}}, "failed": {"barrier for electrons": "an error in a change of 1.63 eV, against a bar of 0.50 and 1.60 for predicting no change"}}, "known_limit": "Against 12 measured cases on GaN and SiC, ten of this method's conduction edges were within about 0.8 eV, as often high as low. MgO's was about 3 eV too low, and that of an oxide of Al and Ti 1.5 eV too high. So a change in the barrier for electrons between insulators was no better than predicting none.", "caveats": ["By our own rule, a cell is partly crystallised if its cations' strongest Bragg peak is over half a perfect crystal's. Glassy ones have 0.15 to 0.4 of it, and some lie between.", "The hybrid's gaps of these glasses can miss those of real films by about 2 eV either way. Silica's is 9.9 eV against a measured 8.9 (Afanas'ev and Stesmans, 2000), and MgO's barriers on GaN are 2.3 eV for holes and 0.1 for electrons, against a measured 1.2 and 2.8 (Supardan and colleagues, 2019)."], "quench_ps": 13.8, "partly_crystallised": false, "density_g_cm3": 3.577, "optical_permittivity_zz": 2.65, "gap_ev": {"r2scan": 3.651, "hse06": 4.625, "dielectric_dependent_pbe0": 6.457, "dielectric_dependent_pbe0_with_vibrations": 6.532}, "cations": {"Si": {"anions_around": 4.0, "median_bond_angstrom": 1.634}, "Sr": {"anions_around": 6.074, "median_bond_angstrom": 2.547}}, "largest_force_left_ev_angstrom": 0.04, "structure_from_learned_potential": {"lattice_angstrom": [[12.174, 0.0, 0.0], [0.0, 12.174, 0.0], [0.0, 0.0, 12.174]], "sites_fractional": [["Sr", 0.7592, 0.4179, 0.461], ["O", 0.655, 0.0747, 0.3463], ["O", 0.8869, 0.0929, 0.3598], ["Sr", 0.7747, 0.716, 0.8027], ["Si", 0.3021, 0.9689, 0.9189], ["Sr", 0.8201, 0.259, 0.9275], ["O", 0.9976, 0.0544, 0.1311], ["Sr", 0.2305, 0.3924, 0.1485], ["Si", 0.4971, 0.2516, 0.5126], ["O", 0.196, 0.913, 0.6511], ["Si", 0.9185, 0.6437, 0.3344], ["O", 0.1927, 0.2038, 0.1426], ["Sr", 0.9072, 0.5376, 0.0308], ["Si", 0.5279, 0.1103, 0.3118], ["Si", 0.7786, 0.0708, 0.283], ["Si", 0.7553, 0.9945, 0.8802], ["Sr", 0.1702, 0.7208, 0.2443], ["Sr", 0.0545, 0.7851, 0.5712], ["Si", 0.0363, 0.4283, 0.3991], ["O", 0.8409, 0.9872, 0.7731], ["O", 0.5071, 0.1397, 0.5836], ["O", 0.9487, 0.9545, 0.5931], ["O", 0.3583, 0.4764, 0.273], ["Sr", 0.6024, 0.4853, 0.9733], ["O", 0.4077, 0.9296, 0.6328], ["O", 0.5047, 0.1442, 0.1876], ["Si", 0.3705, 0.3742, 0.9172], ["O", 0.8127, 0.6114, 0.4101], ["O", 0.0006, 0.5352, 0.3208], ["O", 0.7911, 0.9533, 0.2248], ["O", 0.6708, 0.3112, 0.0634], ["O", 0.0181, 0.9439, 0.944], ["O", 0.9948, 0.1565, 0.9307], ["O", 0.5582, 0.5816, 0.3958], ["Sr", 0.9353, 0.181, 0.5398], ["O", 0.1246, 0.7671, 0.8962], ["O", 0.0547, 0.8054, 0.1099], ["O", 0.8292, 0.3336, 0.6504], ["O", 0.6734, 0.3695, 0.8024], ["Si", 0.392, 0.581, 0.1944], ["O", 0.3999, 0.6901, 0.2793], ["Sr", 0.3092, 0.1597, 0.6767], ["O", 0.977, 0.7158, 0.7285], ["Sr", 0.2771, 0.4463, 0.461], ["Sr", 0.9903, 0.926, 0.2848], ["Sr", 0.3308, 0.8914, 0.4452], ["O", 0.2893, 0.6053, 0.1124], ["Sr", 0.6848, 0.6014, 0.2292], ["O", 0.3037, 0.7347, 0.6782], ["Si", 0.467, 0.6762, 0.3982], ["O", 0.2205, 0.9137, 0.0156], ["O", 0.2362, 0.0547, 0.8422], ["Si", 0.3736, 0.6365, 0.6193], ["O", 0.5202, 0.7905, 0.4372], ["O", 0.3364, 0.8696, 0.8348], ["Sr", 0.5124, 0.3537, 0.2171], ["O", 0.7752, 0.1834, 0.2047], ["O", 0.8747, 0.6704, 0.2114], ["O", 0.7495, 0.8453, 0.6263], ["O", 0.4297, 0.4875, 0.8761], ["O", 0.7105, 0.8751, 0.9065], ["O", 0.9994, 0.7407, 0.3802], ["Si", 0.8235, 0.9558, 0.6388], ["O", 0.2393, 0.4002, 0.934], ["O", 0.4432, 0.0206, 0.3574], ["O", 0.7305, 0.6169, 0.0274], ["O", 0.5048, 0.2285, 0.3793], ["O", 0.3898, 0.0291, 0.9942], ["Sr", 0.6666, 0.1982, 0.6886], ["Sr", 0.5838, 0.9632, 0.5257], ["Sr", 0.4948, 0.4353, 0.6938], ["Sr", 0.6724, 0.6766, 0.5438], ["O", 0.3923, 0.2752, 0.8284], ["O", 0.7428, 0.5384, 0.6783], ["Si", 0.3126, 0.8691, 0.7006], ["Sr", 0.0061, 0.2256, 0.2337], ["O", 0.0993, 0.2108, 0.6736], ["Si", 0.7811, 0.4255, 0.7396], ["O", 0.9233, 0.7069, 0.9326], ["Si", 0.1013, 0.853, 0.998], ["O", 0.079, 0.5654, 0.8573], ["O", 0.502, 0.6339, 0.6469], ["O", 0.8744, 0.4376, 0.8361], ["Si", 0.7604, 0.3119, 0.1642], ["Sr", 0.0568, 0.0298, 0.7531], ["O", 0.5981, 0.3318, 0.5462], ["Si", 0.0232, 0.685, 0.848], ["O", 0.4202, 0.337, 0.0365], ["O", 0.3122, 0.524, 0.6491], ["Sr", 0.0569, 0.4134, 0.7115], ["O", 0.8791, 0.3455, 0.1113], ["O", 0.5092, 0.5538, 0.1406], ["O", 0.1947, 0.9034, 0.3101], ["O", 0.7595, 0.0604, 0.5872], ["Sr", 0.5278, 0.1643, 0.9908], ["O", 0.6768, 0.1005, 0.8636], ["O", 0.1341, 0.3722, 0.3272], ["O", 0.9368, 0.3395, 0.4092], ["Sr", 0.8176, 0.8131, 0.0732], ["Sr", 0.2709, 0.6101, 0.8958], ["Si", 0.9632, 0.052, 0.0064], ["O", 0.831, 0.0325, 0.9878], ["O", 0.3817, 0.3072, 0.5469], ["O", 0.7129, 0.3943, 0.2581], ["Sr", 0.1844, 0.2086, 0.9501], ["O", 0.3574, 0.655, 0.4816], ["O", 0.0814, 0.4701, 0.5172], ["Sr", 0.2969, 0.041, 0.184]]}, "structure_after_r2scan": {"lattice_angstrom": [[12.198, 0.063, 0.188], [0.063, 12.2, -0.053], [0.188, -0.053, 12.104]], "sites_fractional": [["Sr", 0.7579, 0.4182, 0.4615], ["O", 0.6532, 0.0784, 0.3457], ["O", 0.8835, 0.0965, 0.3598], ["Sr", 0.7781, 0.7132, 0.8046], ["Si", 0.3009, 0.9726, 0.9182], ["Sr", 0.8188, 0.2578, 0.9232], ["O", 0.9961, 0.0549, 0.1304], ["Sr", 0.2312, 0.3944, 0.153], ["Si", 0.496, 0.2517, 0.5138], ["O", 0.1994, 0.9137, 0.6487], ["Si", 0.9198, 0.6403, 0.331], ["O", 0.1893, 0.2063, 0.1397], ["Sr", 0.9084, 0.5376, 0.0276], ["Si", 0.5262, 0.1112, 0.3113], ["Si", 0.7784, 0.0735, 0.2825], ["Si", 0.7571, 0.9927, 0.8814], ["Sr", 0.1716, 0.7252, 0.2409], ["Sr", 0.0572, 0.7849, 0.566], ["Si", 0.0366, 0.428, 0.4004], ["O", 0.8443, 0.9841, 0.7725], ["O", 0.5049, 0.1393, 0.5834], ["O", 0.9515, 0.9544, 0.588], ["O", 0.3573, 0.4789, 0.2757], ["Sr", 0.6038, 0.4867, 0.9728], ["O", 0.4113, 0.9227, 0.6273], ["O", 0.5046, 0.1445, 0.1869], ["Si", 0.3727, 0.3742, 0.9218], ["O", 0.8126, 0.61, 0.4082], ["O", 0.0027, 0.5311, 0.3174], ["O", 0.7925, 0.9543, 0.2268], ["O", 0.672, 0.3116, 0.0638], ["O", 0.0191, 0.943, 0.9419], ["O", 0.9914, 0.1549, 0.9292], ["O", 0.5579, 0.5779, 0.3969], ["Sr", 0.9347, 0.1807, 0.5398], ["O", 0.1273, 0.7652, 0.8958], ["O", 0.054, 0.8082, 0.1109], ["O", 0.8269, 0.3291, 0.6505], ["O", 0.6684, 0.3687, 0.8017], ["Si", 0.3936, 0.5818, 0.1962], ["O", 0.4025, 0.6908, 0.2816], ["Sr", 0.3077, 0.1635, 0.6777], ["O", 0.9856, 0.7116, 0.7269], ["Sr", 0.2757, 0.4472, 0.464], ["Sr", 0.989, 0.9272, 0.2874], ["Sr", 0.3316, 0.8907, 0.4422], ["O", 0.2936, 0.607, 0.1139], ["Sr", 0.6863, 0.5994, 0.2292], ["O", 0.3017, 0.7343, 0.6842], ["Si", 0.4685, 0.6749, 0.3995], ["O", 0.2193, 0.9147, 0.0149], ["O", 0.2339, 0.0575, 0.8431], ["Si", 0.3718, 0.6367, 0.6217], ["O", 0.5233, 0.7883, 0.4358], ["O", 0.3388, 0.8745, 0.8324], ["Sr", 0.5142, 0.355, 0.2194], ["O", 0.7768, 0.1839, 0.2024], ["O", 0.8775, 0.6651, 0.2077], ["O", 0.7555, 0.842, 0.6261], ["O", 0.4317, 0.4864, 0.8789], ["O", 0.7114, 0.8743, 0.9079], ["O", 0.9983, 0.738, 0.3759], ["Si", 0.826, 0.9537, 0.6376], ["O", 0.2419, 0.4023, 0.9418], ["O", 0.4436, 0.0206, 0.3578], ["O", 0.7314, 0.6182, 0.0259], ["O", 0.5002, 0.2292, 0.3796], ["O", 0.3876, 0.0315, 0.9929], ["Sr", 0.6619, 0.1961, 0.6893], ["Sr", 0.585, 0.9622, 0.5226], ["Sr", 0.4935, 0.4359, 0.6935], ["Sr", 0.6715, 0.6775, 0.5442], ["O", 0.3935, 0.2746, 0.8314], ["O", 0.7402, 0.5352, 0.6749], ["Si", 0.3141, 0.8689, 0.6991], ["Sr", 0.0036, 0.2278, 0.2322], ["O", 0.0981, 0.2132, 0.6751], ["Si", 0.7763, 0.4236, 0.738], ["O", 0.9242, 0.7099, 0.9324], ["Si", 0.1018, 0.8537, 0.997], ["O", 0.0775, 0.5629, 0.862], ["O", 0.4996, 0.6327, 0.6468], ["O", 0.8677, 0.4395, 0.8334], ["Si", 0.7613, 0.3118, 0.1624], ["Sr", 0.0579, 0.03, 0.7509], ["O", 0.5978, 0.3288, 0.5454], ["Si", 0.0266, 0.6846, 0.8483], ["O", 0.4221, 0.3387, 0.0404], ["O", 0.3106, 0.5249, 0.6526], ["Sr", 0.0488, 0.4165, 0.7094], ["O", 0.8802, 0.3448, 0.107], ["O", 0.5124, 0.5522, 0.143], ["O", 0.1934, 0.9059, 0.3111], ["O", 0.7593, 0.0573, 0.5891], ["Sr", 0.526, 0.165, 0.9901], ["O", 0.6798, 0.0997, 0.8644], ["O", 0.1369, 0.3672, 0.3324], ["O", 0.9371, 0.3405, 0.4122], ["Sr", 0.8166, 0.8128, 0.0752], ["Sr", 0.2711, 0.6069, 0.8955], ["Si", 0.9615, 0.051, 0.0061], ["O", 0.8302, 0.03, 0.9893], ["O", 0.3814, 0.3101, 0.5516], ["O", 0.7137, 0.3938, 0.2592], ["Sr", 0.1777, 0.2143, 0.9476], ["O", 0.3575, 0.6565, 0.4844], ["O", 0.0777, 0.4753, 0.5174], ["Sr", 0.2945, 0.0443, 0.1834]]}, "run_times": ["r²SCAN and HSE06 on the channel's crystal in our DFT code (4 atoms): 11 s on 16 vCPUs (Intel Xeon).", "melt, quench and vibrations of the glass with PET-MAD, 6 runs (108 atoms): 1,565 to 3,192 s each on 4 vCPUs (AMD EPYC).", "r²SCAN relaxation of the glass in our DFT code, 6 runs (108 atoms): 127 to 496 s each on 16 vCPUs (AMD EPYC, Intel Xeon).", "levels of the glass in our DFT code, once with HSE06 and twice with dielectric-dependent PBE0, 6 runs (108 atoms): 203 to 370 s each on 16 vCPUs (AMD EPYC, Intel Xeon).", "melt and quench of the insulator on the channel with PET-MAD, 10 runs (290 atoms): 1,551 to 13,207 s each on 16 vCPUs (AMD EPYC).", "r²SCAN relaxation of the stack in our DFT code, 10 runs (380 atoms): 434 to 940 s each on 16 vCPUs (AMD EPYC, Intel Xeon)."]}